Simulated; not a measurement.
{"property": "capture of carriers at a defect's level", "host": "wurtzite GaN", "formula": "GaN", "space_group": "P6_3mc", "defect": "F on a site of N next to a vacancy of Ga", "symbol": "F_N–v_Ga", "level": "(0/-1)", "series": ["Capture at the levels of F_N–v_Ga in wurtzite GaN", "Capture at the (0/-1) level of F_N in wurtzite GaN, alone and with a neighbouring defect", "Capture at the (0/-1) level of v_Ga in wurtzite GaN, alone and with a neighbouring defect"], "method": "Every value is calculated by DFT, and not measured, in our plane-wave PAW DFT code. Each is under its method's name: the screened hybrid HSE06; DD-r²SCAN, which is r²SCAN with a share of 1/ε∞ = 0.184 of unscreened exact exchange; the middle-range hybrid HISS; or plain r²SCAN, whose gap is too narrow. The cell has 156 sites, on r²SCAN's lattice, with one mean-value k-point and smooth cutoffs centred on 510 eV (HSE06 and HISS) and 570 eV (DD-r²SCAN and r²SCAN). Each charge's start came from a search of many sites, shapes and spins in r²SCAN and HSE06, on an earlier build. HSE06 relaxed those starts. To find two states that a downhill path joins, one charge's structure is then given the other charge and relaxed. Each method relaxed both states at those spins, and followed each along the line through the minima, with closed shells kept unpolarised. Lower electronic states were searched for at both minima's structures, and not at the other points. The points take a looser SCF tolerance than the default, which moved a test's energy by under 0.2 meV. Where the carrier leaves its orbital on the defect, the difference of the two curves is extended as a straight line. Levels have Kumagai and Oba's correction (Phys. Rev. B 89, 195205), and count from that method's own band edges. The ions beyond the cell are added, as a second vibration that a point charge displaces, to the relaxation energies, Huang–Rhys factors, light, barriers and cross-sections. Cross-sections follow Alkauskas, Yan and Van de Walle (Phys. Rev. B 90, 075202), on each method's anharmonic curves. All take HSE06's electron–phonon coupling with the bands within 26 meV of the edge, uncorrected for the cell's charge, and a point charge's Sommerfeld factor at HSE06's harmonic mean mass. That analysis is by our own code. There is no spin–orbit coupling, dispersion term, vibrational entropy or narrowing of the gap by vibrations.", "lab_check": {"result": "This kind missed most of the marks that were set before it was compared with measurements. Only its levels passed. The figures are HSE06's, mostly for Si, Ge and GaN, and no gate oxide or silicon nitride was checked.", "levels": "Passed in HSE06 and DD-r²SCAN, and missed in the other two. 55 of 57 were found, and missed by 0.13 eV on average (10% of the gap), and by up to 0.67. DD-r²SCAN's missed by 0.13, HISS's by 0.18 and r²SCAN's by 0.28. Differences within a host missed by 0.14 eV, which is 90% of their mean size, though those over 0.2 eV had the right sign in 93% of pairs. The only three in oxides (Ga₂O₃ and ZnO) were all about 0.4 eV too shallow (34 to 71% of their depth). HSE06's gaps of GaN and AlN are 8% too narrow, and the other hybrids' 5 to 16% too wide. Oxides' gaps may be further off.", "relaxation_energies": "Missed. 20 were too large by 0.17 eV on average (53% of the measured mean), as an offset and not a factor, and the other hybrids' were larger still. In GaN about 0.07 eV of that comes from how the measured ones are defined. Changes within a host were good to 28%, and those over 0.1 eV had the right sign in 96% of pairs. Ten phonon energies were 37% too low, largely as they leave out the ions beyond the cell.", "light": "Missed. All 16 energies were too low, by 0.45 eV on average (17%; DD-r²SCAN's missed by 12% and HISS's by 11%) and by up to 1.3 in ZnO, though changes over 0.2 eV within a host all had the right sign. Ten widths in GaN were within 11% on average, but their order was unreliable.", "cross_sections": "Missed badly. 30 of 44 got a value. The 16 that release under three times their relaxation energy were off by a median factor of 10, and by up to 10⁵. The other 14 were off by a median factor of about 6,000, and by up to 10¹⁰ or more, nearly all too low, as were all 7 at attractive centres.", "barriers": "Missed. The cross-sections' own had a value for only 11, which missed by 0.02 eV on average, or as much as their size. Of the 16 classical barriers on the curves, 8 were under 0.1 eV, and the rest were 0.12 to 2.3 eV. So a high barrier or a small cross-section here doesn't show that the real capture is slow."}, "known_error": "A random sample, of 69 levels of 25 defects, was repeated in HSE06 in a cell about twice as large, at one k-point. In gaps over 2 eV the levels moved by 0.3% of the gap on average, the relaxation energies by 1.5% of their mean and the barriers by 5% of theirs. In narrower gaps those were 1.3%, 7% and 27%, the last mostly in a few cases. Cross-sections typically moved under twofold, but at worst by over 10⁵ (in Ge). By the later, fuller set of those repeats, about one in nine distances between the minima, and one in seven Huang–Rhys factors, moved by 10% or more. Searching 26 crossings in all coordinates changed their barriers by about 20% of their mean, and lowered 5 by over 0.1 eV. In a small cell, VASP's HSE06 repeated 172 sums of the two relaxation energies to 0.3% of their mean in the wider gaps, and to 0.5% in the narrower. In one more it ended in another electronic state, and was 55% higher. A barrier that rests on an extended curve is rough. Searching 61 defects again, with three times the random moves, found a lower state at 7 of their 183 stable charges (4%).", "definitions": "Q is the mass-weighted distance along the straight line from the higher charge's minimum (x = 0) to the lower's (x = 1). A charge's relaxation energy is its energy at the other's structure above its own minimum. Its phonon energy is from the cell's curvature along Q about that minimum, and its Huang–Rhys factor counts the phonons in its relaxation. A barrier on the curves is the least classical energy at which the two states meet, with the carrier at its band's edge. Tunnelling or a crossing off the line can make a real activation energy far lower, and a repulsive centre's field adds to it. Marcus's is (released − λ)²/4λ, for the mean relaxation energy λ, where the two are within twofold. A capture is inverted if it releases more than the final charge's relaxation energy. Light's energies are vertical ones, between the level and that band's edge. They're given where they lie in the gap and both charges keep the carrier on the defect, and don't show that it glows. A width is at half height, for a Gaussian. It takes one vibration along the line for all those in the cell, and so is narrower than they would give wherever soft and stiff ones both take part. A cross-section is for direct capture by many phonons alone, into one final structure, and is the coefficient over √(3kT/m), with the density-of-states mass. It leaves out capture through excited or hydrogen-like states, other vibrations, Auger capture and light, so a real one can be far larger. The carrier is taken to be in its band, though many oxides trap holes by themselves. A host's atom between the sites, with an empty site beside it, has sometimes just swung aside by about 1 Å, with its bonds whole. A small v is a vacancy.", "band_gap_eV": {"HSE06": 3.21, "DD-r²SCAN": 3.69, "HISS": 4.06, "r²SCAN": 2.36}, "level_above_valence_band_eV": {"HSE06": 1.53, "DD-r²SCAN": 1.82, "HISS": 1.97, "r²SCAN": 1.06}, "distance_between_the_minima_u½Å": {"HSE06": 1.71, "DD-r²SCAN": 1.73, "HISS": 1.76, "r²SCAN": 1.43}, "longest_move_of_an_atom_Å": {"HSE06": 0.11, "DD-r²SCAN": 0.11, "HISS": 0.11, "r²SCAN": 0.09}, "part_of_each_relaxation_energy_from_ions_beyond_the_cell_eV": 0.14, "states": [{"charge": 0, "net_spin_μB": 1, "structure_in_HSE06": "One F lies on a 4-fold site of N, with 3 Ga at 2.06 to 2.11 Å. A 4-fold site of Ga is empty, 2.22 Å from the F.", "relaxation_energy_eV": {"HSE06": 0.54, "DD-r²SCAN": 0.6, "HISS": 0.71, "r²SCAN": 0.34}, "phonon_energy_meV": {"HSE06": 36, "DD-r²SCAN": 37, "HISS": 39, "r²SCAN": 32}, "Huang_Rhys_factor": {"HSE06": 13.0, "DD-r²SCAN": 14.0, "HISS": 16.0, "r²SCAN": 7.7}}, {"charge": -1, "net_spin_μB": 0, "structure_in_HSE06": "One F lies on a 4-fold site of N, with 3 Ga at 2.06 to 2.11 Å. A 4-fold site of Ga is empty, 2.23 Å from the F.", "relaxation_energy_eV": {"HSE06": 0.66, "DD-r²SCAN": 0.68, "HISS": 0.75, "r²SCAN": 0.5}, "phonon_energy_meV": {"HSE06": 39, "DD-r²SCAN": 40, "HISS": 42, "r²SCAN": 39}, "Huang_Rhys_factor": {"HSE06": 15.0, "DD-r²SCAN": 15.0, "HISS": 16.0, "r²SCAN": 11.0}}], "electron_capture": {"reaction": "F_N–v_Ga(0) + e⁻ → F_N–v_Ga(-1)", "centre": "neutral", "energy_released_eV": {"HSE06": 1.69, "DD-r²SCAN": 1.87, "HISS": 2.09, "r²SCAN": 1.3}, "Marcus's_barrier_eV": {"HSE06": 0.49, "DD-r²SCAN": 0.58, "HISS": 0.64, "r²SCAN": 0.47}, "emitted_light_eV": {"HSE06": 1.03, "DD-r²SCAN": 1.18, "HISS": 1.34, "r²SCAN": 0.81}, "its_width_at_0_K_eV": {"HSE06": 0.43, "DD-r²SCAN": 0.44, "HISS": 0.46, "r²SCAN": 0.4}, "absorbed_light_that_frees_the_carrier_eV": {"HSE06": 2.23, "DD-r²SCAN": 2.47, "HISS": 2.8, "r²SCAN": 1.64}, "doubts_on_the_cross_section": "The coupling along the line is very weak, as it is where symmetry forbids it, so other vibrations, or a band just past the edge, may carry the capture. The coupling is that of one of several orbitals of nearly the same energy, so the carrier's own may differ. With the coupling at F_N–v_Ga(0) instead, HSE06 gives 1.5e-21 cm².", "direct_multiphonon_cross_section_at_300_K_cm²": {"HSE06": 3.1e-23, "DD-r²SCAN": 3.4e-24, "HISS": "under 1e-24", "r²SCAN": 3.1e-22}, "in_HSE06": {"coupling_eV_per_u½Å": 0.0002, "coupling_taken_at": "F_N–v_Ga(-1)", "Sommerfeld_factor_at_300_K": 1.0, "coefficient_at_300_K_cm³_per_s": 8e-16, "cross_section_cm²": {"150 K": 8.9e-24, "450 K": 1.2e-22}, "its_activation_energy_near_300_K_eV": 0.07}}, "hole_capture": {"reaction": "F_N–v_Ga(-1) + h⁺ → F_N–v_Ga(0)", "centre": "attractive", "energy_released_eV": {"HSE06": 1.53, "DD-r²SCAN": 1.82, "HISS": 1.97, "r²SCAN": 1.06}, "barrier_rests_on_an_extended_curve_in": "HSE06, DD-r²SCAN, HISS and r²SCAN", "barrier_on_the_curves_eV": {"HSE06": "0.5 to 0.7, by where the extension begins"}, "Marcus's_barrier_eV": {"HSE06": 0.36, "DD-r²SCAN": 0.54, "HISS": 0.52, "r²SCAN": 0.25}, "emitted_light_eV": {"HSE06": 0.98, "DD-r²SCAN": 1.22, "HISS": 1.26, "r²SCAN": 0.72}, "its_width_at_0_K_eV": {"HSE06": 0.34, "DD-r²SCAN": 0.38, "HISS": 0.43, "r²SCAN": 0.3}, "absorbed_light_that_frees_the_carrier_eV": {"HSE06": 2.18, "DD-r²SCAN": 2.51, "HISS": 2.72, "r²SCAN": 1.56}, "doubts_on_the_cross_section": "An attractive centre often captures much faster through its hydrogen-like states.", "direct_multiphonon_cross_section_at_300_K_cm²": {"DD-r²SCAN": 1.8e-19, "HISS": 9.5e-19, "r²SCAN": 5.5e-17}, "its_range_among_the_hybrids_in_decades": 0.7, "in_HSE06": {"coupling_eV_per_u½Å": 0.037, "coupling_taken_at": "F_N–v_Ga(0)", "Sommerfeld_factor_at_300_K": 12.0}}, "agreement_between_methods": {"the_level_lies": {"in the gap's lower half": "HSE06, DD-r²SCAN, HISS and r²SCAN"}, "the_lower_barrier_on_the_curves_is": {"the electron's": "DD-r²SCAN, HISS and r²SCAN"}, "the_electron's_capture_is": {"inverted": "HSE06, DD-r²SCAN, HISS and r²SCAN"}, "the_hole's_capture_is": {"inverted": "HSE06, DD-r²SCAN, HISS and r²SCAN"}, "range_of_λ_among_the_hybrids_as_percent_of_its_mean": 20}, "atoms_in_HSE06": {"orbital_that_takes_the_carrier": "By Löwdin's projections at x = 0.5 and one k-point, which can make like atoms differ, it has 68% on N3 (mostly p), and 4% on the half of the atoms that is furthest from the defect.", "bonds_and_near_distances_that_change_most_Å_from_0_to_-1": ["Ga6–N3 1.929 → 1.847", "Ga4–N3 1.919 → 1.842", "N3–F1 3.619 → 3.546", "N3–Ga5 1.924 → 1.852", "N2–N1 3.384 → 3.452", "N2–F1 3.491 → 3.539", "N5–Ga6 1.929 → 1.973", "N6–Ga5 1.961 → 1.999", "Ga4–N4 1.945 → 1.981"], "shortest_distances_between_a_vacancy's_neighbours_Å": ["N–N 3.38 → 3.45 (3.18 in the perfect crystal)", "N–N 3.47 → 3.45 (3.18 in the perfect crystal)", "N–N 3.49 → 3.46 (3.18 in the perfect crystal)", "N–F 3.49 → 3.54 (3.18 in the perfect crystal)", "N–F 3.51 → 3.55 (3.18 in the perfect crystal)", "N–F 3.62 → 3.55 (3.18 in the perfect crystal)"], "columns": "atom | place at x = 0, in Å from the defect's middle | move to x = 1, in Å | moments at x = 0 and 1, in μB | Bader charges likewise", "nearest_atoms": ["F1 | 0.90 -0.53 -0.37 | 0.02 0.00 0.00 | 0.00 0.00 | -0.81 -0.81", "Ga1 | 0.69 -2.42 0.44 | -0.02 0.00 -0.01 | 0.00 0.00 | 1.73 1.73", "N1 | -0.91 2.48 -0.32 | 0.02 0.04 -0.01 | 0.03 0.00 | -1.65 -1.66", "N2 | -0.91 0.51 2.43 | 0.02 0.01 0.06 | 0.03 0.00 | -1.65 -1.66", "Ga2 | 2.43 0.63 0.43 | 0.00 0.00 0.00 | 0.00 0.00 | 1.73 1.73", "Ga3 | 0.68 -0.38 -2.46 | -0.02 0.00 0.01 | 0.00 0.00 | 1.73 1.72", "N3 | -2.71 -0.51 -0.36 | 0.09 0.04 0.03 | 0.74 0.00 | -1.22 -1.66", "N4 | -0.90 -3.14 -0.28 | -0.01 -0.01 0.00 | 0.00 0.00 | -1.68 -1.68", "Ga4 | -2.50 -2.26 0.41 | -0.02 0.08 -0.04 | 0.03 0.00 | 1.70 1.69", "Ga5 | -4.11 0.57 0.40 | 0.08 -0.06 -0.04 | 0.02 0.00 | 1.70 1.69", "Ga6 | -2.50 -0.38 -2.27 | -0.01 -0.01 0.10 | 0.03 0.00 | 1.70 1.69", "N5 | -0.91 0.54 -2.87 | -0.01 0.00 -0.01 | 0.01 0.00 | -1.67 -1.67", "N6 | -5.69 -0.39 -0.27 | -0.02 0.00 0.00 | 0.03 0.00 | -1.68 -1.69"]}, "curves_in_HSE06": {"columns": "x | Q in u½Å | the cell's energy in eV above its own minimum, of F_N–v_Ga(0) | of F_N–v_Ga(-1). Brackets mark a point that the curve leaves out, as one charge's electrons are changing their state there or before it, and a dash one that wasn't obtained.", "points": ["-2.45 | -4.21 | 2.586 | 5.345", "-1.78 | -3.05 | 1.391 | 3.617", "-1.16 | -1.98 | 0.596 | 2.256", "-0.56 | -0.97 | 0.143 | 1.223", "0.00 | 0.00 | 0.000 | 0.513", "0.25 | 0.43 | 0.028 | 0.292", "0.50 | 0.86 | 0.109 | 0.131", "0.75 | 1.29 | 0.238 | 0.033", "1.00 | 1.71 | 0.402 | 0.000", "1.51 | 2.60 | (0.603) | 0.145", "2.04 | 3.51 | – | 0.606", "2.58 | 4.42 | – | 1.405", "3.14 | 5.38 | – | 2.603"]}, "host_crystal": {"primitive_cell_Å": ["3.1839 0.0000 0.0000", "-1.5920 2.7574 0.0000", "0.0000 0.0000 5.1846"], "supercell_matrix": [[3, -1, 1], [-2, -3, 2], [1, -2, -2]], "nearest_image_Å": 12.6, "means_over_directions_in_r²SCAN": {"optical_permittivity": 5.43, "static_permittivity": 9.95, "mean_longitudinal_optical_phonon_meV": 91}, "masses_of_one_band_and_valley_in_HSE06": {"electron": {"density_of_states": 0.2, "harmonic_mean": 0.2}, "hole": {"density_of_states": 1.4, "harmonic_mean": 0.51}}}, "run_times": ["HSE06 relaxation and search for lower electronic states in our DFT code, 3 runs (155 atoms): 26 to 30 s each on one H200.", "HSE06 in our DFT code: both charges' relaxations, the points of both curves, and the searches for lower electronic states (155 atoms): 186 s on one H200.", "HSE06 relaxation of the perfect supercell, and band edges in the primitive cell, in our DFT code (156 atoms): 16 s on one H200.", "HSE06 electron–phonon couplings with the band edges in our DFT code (155 atoms): 127 s on one H200.", "DD-r²SCAN in our DFT code: both charges' relaxations, the points of both curves, and the searches for lower electronic states (155 atoms): 207 s on one H200.", "DD-r²SCAN relaxation of the perfect supercell, and band edges in the primitive cell, in our DFT code (156 atoms): 23 s on one H200.", "HISS in our DFT code: both charges' relaxations, the points of both curves, and the searches for lower electronic states (155 atoms): 306 s on one H200.", "HISS relaxation of the perfect supercell, and band edges in the primitive cell, in our DFT code (156 atoms): 27 s on one H200.", "r²SCAN in our DFT code: both charges' relaxations, the points of both curves, and the searches for lower electronic states (155 atoms): 642 s on 32 vCPUs (AMD EPYC).", "r²SCAN relaxation of the perfect supercell, and band edges in the primitive cell, in our DFT code (156 atoms): 24 s on 32 vCPUs (AMD EPYC)."]}